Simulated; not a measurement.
{"formula": "Nb3Te2", "space_group": "I4/mmm", "property": "shifts of the vibrations at Γ with pressure", "method": {"name": "harmonic modes at Γ, from force constants by displacements in r²SCAN+rVV10, in cells with 2% less and more volume, with the shape and atoms relaxed", "program": "The DFT code, with our own scripts for the modes and their slopes", "known_error": "In our only test on a metal, Sb, the slope was nearly twice the measured one, while in 14 insulators without moments, half of 62 measured slopes, all under 10 cm⁻¹ per GPa, were met within 0.4."}, "notes": ["A Grüneisen parameter is −d ln ν/d ln V, and a slope is that times the frequency over the bulk modulus, both at zero pressure and 0 K.", "Under 50 cm⁻¹ neither a Grüneisen parameter nor a slope counts as a value, since a small error in the forces can change them much.", "In our tests, two codes' Grüneisen parameters differed by up to 0.15 for lines above 170 cm⁻¹, and mostly by up to 0.4 for those from 90 to 150, and none under 90 was compared. For a line near 90 cm⁻¹ that pressure softens fast, they were −5.9 and −4.4.", "In our tests on 20 non-magnetic metals in r²SCAN, 1.5 times the k-points along each axis changed the highest line's Grüneisen parameter by 3% or less in 18, and by 10 and 14% in the other two.", "The k-points can move a metal's low modes far: in our tests a denser mesh raised one by half in one metal, and made a large imaginary one real in another.", "The values leave out spin–orbit coupling."], "caution": "Some of these results are doubtful; see the notes after them.", "values": {"highest_mode_slope_cm-1_per_GPa": 1.9, "highest_mode_gruneisen_parameter": 0.36, "least_gruneisen_parameter_of_modes_from_50_cm-1": 0.36, "modes": [{"frequency_cm-1": 49, "symmetry": "Eg", "allowed_in": "Raman", "gruneisen_parameter": null, "slope_cm-1_per_GPa": null, "kinetic_energy_and_motion": "Te 65%, Nb 35%"}, {"frequency_cm-1": 131, "symmetry": "A1g", "allowed_in": "Raman", "gruneisen_parameter": 1.6, "slope_cm-1_per_GPa": 4.1, "kinetic_energy_and_motion": "Te 91%"}, {"frequency_cm-1": 132, "symmetry": "Eu", "allowed_in": "infrared", "gruneisen_parameter": 0.6, "slope_cm-1_per_GPa": 1.6, "kinetic_energy_and_motion": "Nb 53%, Te 47%"}, {"frequency_cm-1": 169, "symmetry": "Eg", "allowed_in": "Raman", "gruneisen_parameter": 0.9, "slope_cm-1_per_GPa": 2.9, "kinetic_energy_and_motion": "Nb 65%, Te 35%; stretches Nb–Te"}, {"frequency_cm-1": 182, "symmetry": "A2u", "allowed_in": "infrared", "gruneisen_parameter": 0.52, "slope_cm-1_per_GPa": 1.8, "kinetic_energy_and_motion": "Nb 52%, Te 48%; stretches Nb–Te"}, {"frequency_cm-1": 183, "symmetry": "Eu", "allowed_in": "infrared", "gruneisen_parameter": 0.88, "slope_cm-1_per_GPa": 3.1, "kinetic_energy_and_motion": "Nb 95%"}, {"frequency_cm-1": 202, "symmetry": "A1g", "allowed_in": "Raman", "gruneisen_parameter": 0.82, "slope_cm-1_per_GPa": 3.2, "kinetic_energy_and_motion": "Nb 91%"}, {"frequency_cm-1": 270, "symmetry": "A2u", "allowed_in": "infrared", "gruneisen_parameter": 0.36, "slope_cm-1_per_GPa": 1.9, "kinetic_energy_and_motion": "Nb 96%; stretches Nb–Te"}], "bulk_modulus_GPa": 51, "percent_change_of_axes_for_1_percent_of_volume": {"a": 0.12, "c": 0.75}}, "structure": {"cell": {"a": 3.503, "c": 18.376}, "sites": [["Nb", "2a", 0, 0, 0], ["Nb", "4e", 0, 0, 0.4179], ["Te", "4e", 0, 0, 0.1623]], "relaxed_in": "r²SCAN+rVV10", "starting_structure": "a calculated one from the Open Quantum Materials Database"}, "ground_state": {"method": "r²SCAN+rVV10", "program": "dft", "energy_above_hull_meV_per_atom": 0, "magnetic_order": "none"}, "notes_on_the_results": {"notes": ["If it's really a metal, free electrons largely hide the infrared lines.", "A separate calculation of its harmonic spectrum, by frozen waves, found no imaginary mode at its own wavevectors."]}, "run_times": {"this_property": ["r²SCAN+rVV10 relaxation in a fixed cell, 7 runs (5 atoms, 800 k-points): from 5 s to 15 s (both of those: 2 steps) on 16 vCPUs, summing to 59 s.", "r²SCAN+rVV10 finite-difference Γ-point phonons with their ground state, 3 runs (5 atoms, 800 k-points): 67 s to 2.5 min each on 16 vCPUs, summing to 5.8 min.", "Together these used 1.8 vCPU-hours."]}}